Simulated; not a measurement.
{"formula": "Sr2CaSbO6", "space_group": "C2/m", "property": "magnetic ground state among collinear orders", "method": {"name": "r²SCAN", "program": "dft", "known_error": "On oxides and halides that come out as metals without a U in our tests, it told rightly whether a magnet has a net moment or is an antiferromagnet in 25 of 44, and gave moments to 32 of 38 that have no magnetic order. Its competing phases and elements may have used any of our builds. Put on one zero, their energies agreed within 0.13 meV per atom in nine of ten, but about one magnetic run in fifty ended in another state."}, "notes": ["The moments are spins alone, and a site's is that within a sphere whose radius is about 0.4 of its atom's shortest bond.", "A label such as O1 counts that element's sites, in the structure's order.", "The values with spin–orbit coupling rest on a further run, with no atom moved and the spins started along c. All the others leave it out.", "r²SCAN can give a metal moments that are too large, or that the real one lacks, and can choose the wrong order."], "caution": "Some of these results are doubtful; see the notes after them.", "structure": {"cell": {"a": 10.11, "b": 5.859, "c": 5.907, "beta": 124.85}, "sites": [["Sr", "4i", 0.2464, 0, 0.7328], ["Ca", "2a", 0, 0, 0], ["Sb", "2d", 0, 0.5, 0.5], ["O", "4i", 0.271, 0, 0.1806], ["O", "8j", 0.0508, 0.2639, 0.3218]], "relaxed_in": "r²SCAN", "starting_structure": "a calculated one from the Open Quantum Materials Database"}, "values": {"magnetic_order": "ferromagnetic", "kind_of_order_is_decided_in_this_method": true, "net_moment_μB_per_formula_unit": 1.0, "magnetisation_T": 0.081, "site_moments_μB": {"O1": 0.18, "O2": 0.15}, "spin_polarisation_at_fermi_level_percent": -100, "whole_band_gap_of_the_insulating_spin_eV": 4.97, "with_spin_orbit": {"sizes_of_spin_moments_μB": {"O": 0.16}, "net_spin_moment_μB_per_formula_unit": 1.0}, "without_it_on_the_same_k_points": {"sizes_of_spin_moments_μB": {"O": 0.16}, "net_spin_moment_μB_per_formula_unit": 1.0}, "list_of_orders": [{"order": "parallel spins", "energy_meV_per_magnetic_atom": 0}, {"order": "spins opposed in none of the O1–O1 pairs at 3.50 Å and all at 4.61 Å", "energy_meV_per_magnetic_atom": 4.8}, {"order": "spins opposed in half of the O1–O1 pairs at 3.50 Å and all at 4.61 Å", "energy_meV_per_magnetic_atom": 5.5}, {"order": "spins opposed in half of the O1–O1 pairs at 3.50 Å and none at 4.61 Å", "energy_meV_per_magnetic_atom": 6.2}, {"order": "spins opposed in all of the O1–O1 pairs at 3.50 Å and all at 4.61 Å", "energy_meV_per_magnetic_atom": 6.3}]}, "ground_state": {"method": "r²SCAN", "program": "dft", "energy_above_hull_meV_per_atom": 55}, "notes_on_the_results": {"notes": ["By their coarse meshes of k-points, the list's energies can be several meV off.", "The polarisation is averaged over about 0.1 eV, and is negative since it favours the minority spin.", "Another structure of this formula, one from the Materials Project in space group P2_1/c, lies 10 meV per atom below the crystal.", "This is the lowest state found from 13 collinear starts. The list's distances and energies, per O, are from rougher runs with fewer k-points, on the structure relaxed from parallel spins. With the two compared states relaxed and with the full k-points, the best other state lies 4.6 meV per O higher. The list leaves out the state without moments, which lies at +12.9.", "It is a half-metal, with its gap in the majority spin. The crystal's carriers and moments are those of holes in its anions' p bands. A functional without exact exchange spreads such holes too far, and so can a hybrid on the same symmetric structure. A real crystal would probably trap them, on single anions or in bonds between two, and not be a magnetic metal."]}}